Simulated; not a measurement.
{"formula": "InF3", "space_group": "R-3c", "property": "the band gap in LAK, TASK, mTASK or HLE17, semilocal stand-ins for a hybrid", "method": {"name": "a meta-GGA made for gaps, starting from the crystal as relaxed in r²SCAN", "program": "VASP 6.6.1", "settings": {"functional": "LAK"}, "run_in": "LAK", "in_general": "Each meta-GGA is self-consistent on the ground state's structure and magnetic order, without spin–orbit coupling. In our tests against measured gaps, mean errors for s–p semiconductors and wide-gap insulators were: TASK +0.1 and −0.5 eV, mTASK +0.4 and +0.5, LAK −0.2 and −2.4, HLE17 −0.3 and −1.7, and r²SCAN −0.6 and −2.5. All were low for oxides with empty d shells, and TASK averaged −0.7 in oxides and fluorides. VASP gives the levels, and our own scripts find the band edges. Any check in GPAW calls Libxc through a wrapper of our own for LAK and HLE17, and makes some of its PAW files afresh."}, "values": {"band_gap_in_LAK_in_eV": 5.23, "excess_of_the_least_direct_gap_over_the_band_gap_in_LAK_in_eV": 0.06}, "structure": {"cell": {"a": 5.296, "c": 14.602}, "sites": [["In", "6b", 0, 0, 0], ["F", "18e", 0.3671, 0, 0.25]], "relaxed_in": "r²SCAN", "starting_structure": "a measured one from the Crystallography Open Database"}, "notes_on_the_results": {"notes": ["Band gap in LAK, by VASP, on the structure that r²SCAN gave: 5.23 eV, indirect, from the zone-boundary point k = (0, 0.5, 1) to Γ. The least direct gap is 5.29 eV, at Γ. Here k is in the reciprocal axes of the conventional cell.", "Band gap in r²SCAN itself, by our DFT code in the ground state: 5.13 eV, indirect, from the zone-boundary point k = (0, 0.5, 1) to Γ."]}, "run_times": {"this_calculation": ["VASP, LAK ground state and band-edge search (8 atoms, 108 k-points): 97 s on 16 vCPUs (AMD EPYC)."]}}